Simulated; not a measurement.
{"formula": "ZnS", "space_group": "P6_3mc", "property": "point defect", "of": {"defect": "S vacancy", "site": ["S", "2a", 0, 0, 0.2751]}, "method": {"name": "DD-RSH-CAM supercell at one k-point, with the atoms held where r²SCAN left them after a search in PBEsol, and corrected for its size", "program": "VASP 6.6.1, with our DFT code for the band gap and the permittivities, and pydefect 0.10.1 for the correction", "known_error": "Seven anion vacancies' levels were 0.2 eV from measured ones on average."}, "notes": ["The exact exchange is cut off at 9.4 Å, the radius of a sphere of the supercell's volume, but the nearest images lie only 11.4 Å apart. A bond's or an ion's electrons spread over an Å or two, so they partly exchange with their own copies, which lowers the valence band, and can put a level in DD-RSH-CAM too high in the gap by perhaps 0.2 eV.", "The remaining notes are on the crystal's structure and ground state.", "The gap in r²SCAN is typically 20 to 30% too narrow, by our tests."], "caution": "Some of these results are doubtful; see the notes after them.", "values": {"stable_charges": null, "transition_levels": null}, "structure": {"cell": {"a": 3.811, "c": 31.137}, "sites": [["Zn", "2a", 0, 0, 0], ["Zn", "2a", 0, 0, 0.2002], ["Zn", "2b", "1/3", "2/3", 0.1001], ["Zn", "2b", "1/3", "2/3", 0.4001], ["Zn", "2b", "1/3", "2/3", 0.8001], ["S", "2a", 0, 0, 0.0749], ["S", "2a", 0, 0, 0.2751], ["S", "2b", "1/3", "2/3", 0.1752], ["S", "2b", "1/3", "2/3", 0.475], ["S", "2b", "1/3", "2/3", 0.8751]], "relaxed_in": "r²SCAN", "starting_structure": "a measured one from the Crystallography Open Database"}, "ground_state": {"method": "r²SCAN", "program": "our DFT code", "energy_above_hull_meV_per_atom": 0, "magnetic_order": "none"}, "notes_on_the_results": {"notes": ["Charges from +2 to −2 were calculated, in a supercell of 180 atoms whose images lie 11.4 Å apart. There, at one mean-value k-point, away from Γ, VASP relaxed 15 defect structures with PBEsol, and then, with r²SCAN, the best at each charge that the defect held. A relaxation stops, often at its first step in the second functional, once it is predicted to gain under 4 meV more in the first or 8 meV in the second, and that gain is counted. One that runs out of steps may have up to 50 meV left. The size correction (after Kumagai and Oba) uses a static permittivity of 8.5 to 8.6 by axis. Of three sites it is on the one that is lowest at a charge of +2, by 0.01 and 0.03 eV in PBEsol. Its other charges were started only there, and on another site its levels may differ. Of the five sites that S has, only three were calculated.", "VASP then ran DD-RSH-CAM on five of the defect's structures and on the perfect cell, with the atoms held. Those are the states that were stable in r²SCAN or might become so, and the hybrid hasn't tested any other charge. The valence-band top is the perfect cell's highest level, moved by r²SCAN's step from its k-point to the true top, and the gap of 4.1 eV is DD-RSH-CAM's by our DFT code. DD-RSH-CAM's share of exact exchange falls from 100% at short range to 18% at long range, which is the inverse of the crystal's electronic permittivity, and is half way between at 0.4 Å.", "Its levels in DD-RSH-CAM aren't settled, since the exact exchange reaches too far for a supercell of this shape.", "Counting from the valence-band top, the study from r²SCAN's energies, in HSE06's gap of 3.4 eV, has (+2/0) at 1.63 eV; (0/−1) at 2.91 eV; (−1/−2) at 2.98 eV. That puts (+2/0) 1.75 eV, (0/−1) 0.47 eV and (−1/−2) 0.40 eV below HSE06's conduction-band bottom.", "These further numbers aren't settled. By DD-RSH-CAM's own states, at +2, +1, 0, −1 and −2, (+2/0) lies 1.92 eV above the valence-band top, (0/−1) lies 0.58 eV below the conduction-band bottom and (−1/−2) lies 0.24 eV below the conduction-band bottom.", "Another form of this crystal is 1 meV per atom lower, so this one may be unstable to a distortion that this supercell can't hold."]}, "run_times": {"this_property": ["Our DFT code, r²SCAN DFPT permittivity and Born charges with their ground state (20 atoms, 49 k-points, further k-points of its own for the field's response): 33 s on 16 vCPUs (AMD EPYC).", "Our DFT code, RPA@r²SCAN dielectric matrix at one q-point with its ground state (20 atoms, 4 k-points, 1,633 empty bands, 150 eV screening cutoff): 81 s on 16 vCPUs (Intel Xeon).", "Our DFT code, DD-RSH-CAM single point (20 atoms, 36 k-points): 80 s on 16 vCPUs (AMD EPYC).", "Our DFT code, r²SCAN single point (20 atoms, 36 k-points): 9 s on 4 vCPUs (AMD EPYC).", "Our DFT code, HSE06 single point (20 atoms, 36 k-points): 36 s on 16 vCPUs (AMD EPYC).", "Our DFT code, r²SCAN single point with band energies (20 atoms, 64 k-points, bands at 4 k-points): 15 s on 4 vCPUs (AMD EPYC).", "Our DFT code, r²SCAN DFPT Γ-point phonons, permittivity and Born charges with their ground state (20 atoms, 49 k-points, further k-points of its own for the field's response): 92 s on 16 vCPUs (AMD EPYC).", "pydefect, finite-size charge corrections, 20 runs: 2 to 5 s each on 4 vCPUs, summing to 68 s.", "Its runs, timed or not, include those on the perfect crystal, and the semilocal search for the defect's structures."]}}